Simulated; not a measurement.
{"formula": "K3Na2IrO6", "space_group": "C2/m", "property": "Mössbauer parameters", "of": {"nucleus": "193Ir"}, "method": {"name": "r²SCAN", "program": "dft", "known_error": "These runs use the DFT code's usual PAW data, as the ground state did."}, "notes": ["The hyperfine field rests on the calculated magnetic order, leaves out its orbital and dipolar parts, which can be as large, and isn't given as a value. It has hardly been tested at this nucleus, and may be several times off.", "Spin–orbit coupling is left out, which can move the gradients at and beside Ir. In our tests it moved some heavy elements' by next to nothing, and Bi's in Bi₂Se₃ by over half.", "The gradients are those of the magnetic state, whose order, uneven filling of the orbitals or slight distortion can give a site a gradient or an asymmetry that the structure's symmetry forbids.", "The gradient at Ir depends on how its open d shell is filled, which spin–orbit coupling, left out here, can change. In our tests on four salts of Fe with nearly degenerate d orbitals, the splittings were mostly 1.6 to 3 times too large.", "The remaining notes are on the crystal's structure and ground state.", "Without a U, r²SCAN can turn an insulating oxide or halide with moments into a metal.", "The magnetic orders were compared without spin–orbit coupling, which is strong on Ir, and can change which is lowest.", "r²SCAN can give a metal moments that are too large, or that the real one lacks, and can choose the wrong order."], "caution": "The crystal's structure or ground state is in some doubt; see the notes after the results.", "structure": {"cell": {"a": 5.835, "b": 10.045, "c": 6.154, "beta": 108.27}, "sites": [["K", "2a", 0, 0, 0], ["K", "4g", 0, 0.3222, 0], ["Na", "4h", 0, 0.1654, 0.5], ["Ir", "2d", 0, 0.5, 0.5], ["O", "4i", 0.295, 0, 0.6914], ["O", "8j", 0.1989, 0.364, 0.6855]], "relaxed_in": "r²SCAN", "starting_structure": "a calculated one from the Alexandria database"}, "values": {"sites": {"Ir": {"isomer_shift_mm_per_s": 1.49, "quadrupole_splitting_mm_per_s": 0.98, "Vzz_1e21_V_per_m2": 5.83, "asymmetry": 0.76, "Vzz_axis": "at 49° to its shortest bond (to O)", "contact_hyperfine_field_T": null}}}, "ground_state": {"method": "r²SCAN", "program": "dft", "energy_above_hull_meV_per_atom": 11, "magnetic_order": "ferromagnetic", "kind_of_order_is_decided_in_this_method": false}, "notes_on_the_results": {"notes": ["The parameters are for atoms at rest. Velocities are for the γ ray of 73 keV. The splitting has the sign of eQVzz, for the ground level's tabulated quadrupole moment Q of +751 mb (Stone, IAEA, INDC(NDS)-0833, 2021).", "At Ir the calculation gives a contact hyperfine field of −64.9 T, counted as positive along the crystal's net spin moment.", "By Löwdin's projections in the DFT code, Ir's d orbitals hold 6.46 electrons, and dxy + dx²−y² − (dxz + dyz)/2 − dz² is +0.02, with z along the axis of Vzz. These counts move charge from anions to cations, so they compare only between sites with like neighbours, and to about 0.03 electron. A positive imbalance makes Vzz more positive, but uneven p orbitals, which aren't counted, often outweigh it.", "The isomer shift is against Ir metal, from the density at the nucleus by a straight line that is fitted to the measured shifts of 7 sites. So few sites make the known error itself unsure, and five of them are complex ions, which we calculated in salts of our own choice.", "The remaining notes are on the crystal's structure and ground state.", "The magnetic order is undecided, since the lowest states are too close to rank with confidence."]}, "run_times": {"this_property": ["r²SCAN single point with electric field gradients (12 atoms, 1,210 k-points, spin-polarised): 56 s on 16 vCPUs (Intel Xeon).", "r²SCAN single point with electric field gradients on a coarser k-mesh as a check (12 atoms, 567 k-points, spin-polarised): 2.9 min on 4 vCPUs (Intel Xeon).", "r²SCAN single point (12 atoms, 640 k-points, spin-polarised): 61 s on 16 vCPUs (Intel Xeon).", "Together these used 43 vCPU-minutes."]}}